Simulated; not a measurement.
{"formula": "BaSiO3", "space_group": "P2_12_12_1", "property": "point defect", "of": {"defect": "Fe on Si's site"}, "method": {"name": "r²SCAN supercell at one k-point, searched from several starting structures in PBEsol, relaxed in VASP, given its energies by single points in our DFT code, corrected for its size, and set against HSE06's band edges", "program": "VASP 6.6.1 for the supercells' structures, with our DFT code for their energies, our DFT code for the band edges and the permittivity, and pydefect 0.10.1 for the correction", "known_error": "Twenty-nine levels of Ti to Cu, nearly all in tetrahedral semiconductors, were 0.2 eV from measured ones on average, but both in gaps of over 3.5 eV were 0.8 too high; formation energies were 0.5 eV off for Schottky and Frenkel pairs, nearly all in halides, and a like calculation of neutral oxygen vacancies was 0.8 eV off. All those tests but the oxygen vacancies' had VASP's energies for the supercells, and not our DFT code's. The cells weren't relaxed again in our DFT code, which would usually change the energies only slightly. A capture's relaxation and emission peak are more sensitive to that."}, "notes": ["Charges from +2 to −4 were calculated, in a supercell of 80 atoms whose images lie 10.8 Å apart. There, at one mean-value k-point, away from Γ, VASP relaxed 62 defect structures with PBEsol, and then, with r²SCAN, the best at each charge that the defect held. A relaxation stops, often at its first step in the second functional, once it is predicted to gain under 4 meV more in the first or 8 meV in the second, and that gain is counted. One that runs out of steps may have up to 50 meV left. The size correction (after Kumagai and Oba) uses a static permittivity of 10.3 to 16.2 by axis.", "The remaining notes are on the crystal's structure and ground state.", "A real form can lie above another if it is made at high pressure or temperature. DFT can also misrank two forms, as r²SCAN puts rutile above anatase, and hcp Co above bcc.", "The gap in r²SCAN is typically 20 to 30% too narrow, by our tests."], "caution": "Some of these results are doubtful; see the notes after them.", "values": {"host_band_gap_eV": 6.38, "stable_charges": [2, 1, 0, -1, -2, -3], "transition_levels": [{"charges": "+2/+1", "above_valence_band_eV": 0.61, "below_conduction_band_eV": 5.77}, {"charges": "+1/0", "above_valence_band_eV": 1.52, "below_conduction_band_eV": 4.86}, {"charges": "0/-1", "above_valence_band_eV": 2.73, "below_conduction_band_eV": 3.65}, {"charges": "-1/-2", "above_valence_band_eV": 5.14, "below_conduction_band_eV": 1.24}, {"charges": "-2/-3", "above_valence_band_eV": 6.19, "below_conduction_band_eV": 0.19}], "formation_energy_with_fermi_level_at_valence_band_top_eV": {"+2": -1.02, "+1": -0.41, "0": 1.11, "-1": 3.83, "-2": 8.97, "-3": 15.16}, "formation_energy_with_fermi_level_in_mid_gap_eV": 0.64, "growth_for_these_energies": {"favours_the_defect": "most", "chemical_potentials_from_elements_at_0_K_eV": {"Fe": -2.63, "Si": -7.23}, "in_equilibrium_with": ["O₂ gas at 1000 K and 1 bar", "solid Ba₂SiO₄ from the Materials Project", "solid BaFe₂O₄ from the Materials Project"]}, "unpaired_electrons": {"+2": 2, "+1": null, "0": 4, "-1": 5, "-2": 4, "-3": 3}, "capture_of_a_carrier": {"charge_before": 0, "captures": "electron", "zero_phonon_line_eV": 3.65, "relaxation_energy_eV": 1.38, "mean_phonon_energy_meV": 77, "huang_rhys_factor": null, "classical_barrier_to_nonradiative_capture_eV": 0.93, "emission_peak_if_radiative_eV": 2.27, "emission_width_at_300_K_eV": 0.81}}, "structure": {"cell": {"a": 4.589, "b": 5.618, "c": 12.475}, "sites": [["Ba", "4a", 0.229, 0.1867, 0.1426], ["Si", "4a", 0.1759, 0.8004, 0.9266], ["O", "4a", 0.1771, 0.2794, 0.5434], ["O", "4a", 0.2408, 0.0762, 0.904], ["O", "4a", 0.2436, 0.6141, 0.8329]], "relaxed_in": "r²SCAN", "starting_structure": "a calculated one from the Materials Project"}, "ground_state": {"method": "r²SCAN", "program": "our DFT code", "energy_above_hull_meV_per_atom": 15, "magnetic_order": "none"}, "notes_on_the_results": {"notes": ["Aligned by the mean electrostatic potential, HSE06's valence-band top lies 0.80 eV below r²SCAN's, and its conduction-band bottom 0.27 eV above r²SCAN's, whose gap is 5.31 eV with the supercell's settings. Unless it is said below, a deep level stays put while those edges move, so its depth changes by that edge's shift.", "The formation energies and levels are from single points in our DFT code with r²SCAN, at the same k-point, on the structures that VASP relaxed: the perfect cell's and the defect's at charges of +2, +1, 0, −1, −2, −3 and −4. The elements' energies are our DFT code's too, as the chemical potentials are. The structures, the spins, the orbitals that decide which states count and the relaxation that follows a capture are VASP's. So are r²SCAN's own gap and band edges above, and the energy by which the perfect crystal traps a carrier, which therefore compares only roughly with the energies here.", "With r²SCAN, VASP also ran the states that are stable or nearly so in a larger supercell, of 160 atoms whose images lie 14.5 Å apart, but not every run there finished and came to rest. So they all keep the first cell's energies.", "At a charge of −2, with four unpaired electrons and 91% of the atoms' spin on one Fe, it has 4 O at 1.87 to 2.10 Å, where Si had 4 O at 1.60 to 1.67 Å, and lies 0.3 Å off the site. At a charge of −3, with three unpaired electrons and 92% of the atoms' spin on one Fe, it has 3 O at 1.86 to 2.19 Å, where Si had 4 O at 1.60 to 1.67 Å (of which 1 O is now 2.49 Å away), and lies 0.5 Å off the site, and one O atom has moved 0.7 Å away from the defect's site. At a charge of −1, with five unpaired electrons and 83% of the atoms' spin on one Fe, it has 4 O at 1.82 to 1.93 Å, where Si had 4 O at 1.60 to 1.67 Å. At a charge of 0, with four unpaired electrons and 83% of the atoms' spin on one Fe, it has 4 O at 1.71 to 1.87 Å, where Si had 4 O at 1.60 to 1.67 Å, and one O atom has moved 0.7 Å off its site. At a charge of +1, with one unpaired electron and 72% of the atoms' spin on one Fe, it has 4 O at 1.63 to 1.76 Å, where Si had 4 O at 1.60 to 1.67 Å.", "At a charge of 0 the defect can capture an electron from the conduction-band bottom, which frees 3.65 eV. The atoms then move, by 7.0 amu^½ Å in mass-weighted distance, and give 1.38 eV to phonons, so the emission peaks at 2.27 eV. Of that relaxation, 0.41 eV is the correction for the cell's size, mostly for the ions' polarisation beyond it. The motion and its forces are only those within the cell. By the forces that set off that motion, the phonons' mean energy is 77 meV, and so the Huang–Rhys factor is 18. That makes the band 0.77 eV wide at half its height in the cold, and 0.81 eV at 300 K. The two states' parabolas cross 0.93 eV up, which is the classical barrier to capture without light. Any error in HSE06's gap passes into these energies. Stiff modes rule the phonons' mean energy, and far softer ones the atoms' motion, so that Huang–Rhys factor can't be trusted. This isn't the light of a transition within Fe's own d or f shells, which wasn't calculated. In our tests in GaN, this method's emission peaks were 0.15 to 0.9 eV too low.", "At a charge of +2 at least one starting structure didn't settle, or rearranged the whole cell, and is left out. Where Fe has a partly filled d or f shell, its levels are less sure, since r²SCAN misplaces such a shell. The spin isn't settled, since with three unpaired electrons the charge of +1 lies only about 0.10 eV higher than with one. That near the conduction-band bottom, and at so high a charge, (−2/−3) may not lie in the gap at all, given the error of the correction for the cell's size.", "With the Fermi level at the valence-band top, the formation energy is 22.69 eV at a charge of −4. By these runs that charge is never stable, and in a larger cell the defect may not keep it.", "O₂ is taken as no richer than at 1000 K and 1 bar, and all else is at 0 K. With the Fermi level less than 0.51 eV above the valence-band top, or less than 2.54 eV below the conduction-band bottom, its energy is below zero, so it would form until it had pushed the Fermi level back.", "The size correction reaches 1.8 eV, so the energy at a charge of −3 is less sure. The level (+2/+1) lies inside r²SCAN's own valence band, and would leave the gap if it moved with that edge to HSE06's. The level (−2/−3) lies inside r²SCAN's own conduction band, and would leave the gap if it moved with that edge to HSE06's. By this method, the last hole at a charge of +2 is bound hardly more deeply, if at all, than one that traps itself in the perfect crystal, which gains 0.98 eV with its self-interaction avoided. So it may belong or pass to the host, and that charge may not be stable. Its structure at a charge of +2 isn't described here, and may differ by bonds that are broken or made. Only the nearest neighbours are listed, so longer bonds may be left out. HSE06 often makes so wide a gap too narrow, by a few tenths of an eV or, in the widest, by over 2 eV, so levels may lie further from one edge or both than is given, and one just inside the true gap may be missed. The edges' error also passes into the formation energies of charged states, and of those with a shallow or localised carrier.", "The remaining notes are on the crystal's structure and ground state.", "The crystal lies 15 meV per atom above another structure of this formula, one from the Materials Project in space group C2/c."]}, "run_times": {"this_property": ["Our DFT code, r²SCAN single point, 9 runs: from 8 s (20 atoms, 32 k-points) to 3.3 min (80 atoms, 1 k-point, spin-polarised, charged cell) on 4 vCPUs, summing to 16 min.", "Our DFT code, HSE06 single point with band energies (20 atoms, 18 k-points, bands at 7 k-points): 71 s on 16 vCPUs (AMD EPYC 9R45).", "Our DFT code, r²SCAN single point with band energies (20 atoms, 64 k-points, bands at 4 k-points): 16 s on 4 vCPUs (Intel Xeon 6975P-C).", "Our DFT code, r²SCAN DFPT Γ-point phonons, permittivity and Born charges with their ground state (20 atoms, 32 k-points, further k-points of its own for the field's response): 47 s on 16 vCPUs (AMD EPYC).", "pydefect, finite-size charge corrections, 64 runs: 2 to 6 s each on 4 vCPUs, summing to 3.5 min.", "Its runs, timed or not, include those on the perfect crystal, and any on an element, but not those behind its hull of competing phases."]}}